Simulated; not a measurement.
{"formula": "BaLaNi2Sb2", "space_group": "P-3m1", "property": "electric field gradients and quadrupole couplings", "method": {"name": "r²SCAN+rVV10", "program": "our DFT code", "known_error": "In our tests on 74 crystals, 83 quadrupole couplings of various elements lay typically 10% from the measured ones, and within 25% four times in five, though small ones can be far off."}, "notes": ["The gradients are for atoms at rest. Vzz is the tensor's principal value of largest size. A coupling is the size of eQVzz/h, for the isotope's tabulated quadrupole moment Q (Stone, IAEA, INDC(NDS)-0833, 2021).", "Spin–orbit coupling is left out, which can move the gradients at and beside Sb. In our tests it moved some heavy elements' by next to nothing, and Bi's in Bi₂Se₃ by over half.", "The gradient at Ni is less sure than the known error says. In our repeats of gradients over 0.3 × 10²¹ V/m² that passed our other checks, our DFT code's and VASP's sizes differed by over a quarter at 17 of 48 sites of Ni and 12 of 44 of Ir, against 4% of all others."], "caution": "Some of these results are doubtful; see the notes after them.", "values": {"sites": {"Ba": {"Vzz_1e21_V_per_m2": -7.9, "asymmetry": 0.0, "isotope": "137Ba", "quadrupole_coupling_size_MHz": 45.1, "highest_NQR_line_MHz": 22.6}, "La": {"Vzz_1e21_V_per_m2": -2.94, "asymmetry": 0.0, "isotope": "139La", "quadrupole_coupling_size_MHz": 14.7, "highest_NQR_line_MHz": 3.14}, "Ni": {"Vzz_1e21_V_per_m2": 1.86, "asymmetry": 0.0, "isotope": "61Ni", "quadrupole_coupling_size_MHz": 7.3, "highest_NQR_line_MHz": 3.65}, "Sb": {"Vzz_1e21_V_per_m2": -7.2, "asymmetry": 0.0, "Vzz_axis": "along c", "isotope": "121Sb", "quadrupole_coupling_size_MHz": 94.5, "highest_NQR_line_MHz": 28.4}}}, "structure": {"cell": {"a": 4.381, "c": 9.239}, "sites": [["Ba", "1a", 0, 0, 0], ["La", "1b", 0, 0, 0.5], ["Ni", "2d", "1/3", "2/3", 0.2808], ["Sb", "2d", "1/3", "2/3", 0.7348]], "relaxed_in": "r²SCAN+rVV10", "starting_structure": "a calculated one from the Alexandria database"}, "ground_state": {"method": "r²SCAN+rVV10", "program": "our DFT code", "energy_above_hull_meV_per_atom": 74, "magnetic_order": "none"}, "notes_on_the_results": {"notes": ["By Löwdin's projections, Sb's p orbital along the axis of Vzz holds 1.36 electrons, and the two across it 1.26 each on average. These counts move charge from anions to cations, so they compare only between sites with like neighbours, and to about 0.03 electron. In our tests an imbalance of under 0.2 electron followed the gradient poorly.", "At Ba, La and Ni, a coarser mesh of k-points may change the gradient by up to a quarter, or by 0.04 × 10²¹ V/m² where it is small."]}, "run_times": {"this_property": ["Our DFT code, r²SCAN+rVV10 single point with electric field gradients, 2 runs (6 atoms): 15 s (1,575 k-points) and 21 s (3,087 k-points) on 16 vCPUs (AMD EPYC).", "Our DFT code, r²SCAN+rVV10 single point (6 atoms, 726 k-points): 24 s on 4 vCPUs (AMD EPYC).", "Together these used 11 vCPU-minutes."]}}